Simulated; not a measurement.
{"formula": "LaIn4", "space_group": "Imma", "property": "electric field gradients and quadrupole couplings", "method": {"name": "r²SCAN", "program": "dft", "known_error": "In our tests on 74 crystals, 83 quadrupole couplings of various elements lay typically 10% from the measured ones, and within 25% four times in five, though small ones can be far off."}, "notes": ["The gradients are for atoms at rest. Vzz is the tensor's principal value of largest size. A coupling is the size of eQVzz/h, for the isotope's tabulated quadrupole moment Q (Stone, IAEA, INDC(NDS)-0833, 2021). A site's number counts its element's sites in the structure's order.", "Spin–orbit coupling is left out, which can move the gradients at and beside In. In our tests it moved some heavy elements' by next to nothing, and Bi's in Bi₂Se₃ by over half."], "caution": "Some of these results are doubtful; see the notes after them.", "structure": {"cell": {"a": 4.91, "b": 7.006, "c": 15.539}, "sites": [["La", "4e", 0, 0.25, 0.3878], ["In", "4a", 0, 0, 0], ["In", "4e", 0, 0.25, 0.6047], ["In", "8h", 0, 0.0308, 0.8025]], "relaxed_in": "r²SCAN", "starting_structure": "a calculated one, made by putting other elements into a structure from the Materials Project or the Crystallography Open Database and relaxing it with the learned potential PET-OMat"}, "values": {"sites": {"La": {"Vzz_1e21_V_per_m2": 1.37, "asymmetry": 0.99, "isotope": "139La", "quadrupole_coupling_size_MHz": 6.84, "highest_NQR_line_MHz": 1.31}, "In1": {"Vzz_1e21_V_per_m2": 9.68, "asymmetry": 0.66, "Vzz_axis": "at 49° to its shortest bond (to In)", "isotope": "115In", "quadrupole_coupling_size_MHz": 181, "highest_NQR_line_MHz": 29.0}, "In2": {"Vzz_1e21_V_per_m2": -6.01, "asymmetry": 0.67, "Vzz_axis": "along b (towards a neighbouring La)", "isotope": "115In", "quadrupole_coupling_size_MHz": 112, "highest_NQR_line_MHz": 18.0}, "In3": {"Vzz_1e21_V_per_m2": 3.15, "asymmetry": 0.1, "Vzz_axis": "at 59° to its shortest bond (to In)", "isotope": "115In", "quadrupole_coupling_size_MHz": 58.9, "highest_NQR_line_MHz": 9.81}}}, "ground_state": {"method": "r²SCAN", "program": "dft", "energy_above_hull_meV_per_atom": 6, "magnetic_order": "none"}, "notes_on_the_results": {"notes": ["By Löwdin's projections, In1's p orbital along the axis of Vzz holds 0.54 electrons, and the two across it 0.68 each on average; In2's p orbital along the axis of Vzz holds 0.67 electrons, and the two across it 0.58 each on average; In3's p orbital along the axis of Vzz holds 0.64 electrons, and the two across it 0.68 each on average. These counts move charge from anions to cations, so they compare only between sites with like neighbours, and to about 0.03 electron. In our tests an imbalance of under 0.2 electron followed the gradient poorly.", "At La, a coarser mesh of k-points may change the gradient by up to a quarter, or by 0.04 × 10²¹ V/m² where it is small.", "Where the asymmetry is near 1, Vzz's sign and axis say little."]}, "run_times": {"this_property": ["r²SCAN single point with electric field gradients, 2 runs (10 atoms): 19 s (800 k-points) and 24 s (1,536 k-points) on 16 vCPUs (AMD EPYC).", "r²SCAN single point (10 atoms, 320 k-points): 34 s on 4 vCPUs (AMD EPYC).", "Together these used 14 vCPU-minutes."]}}